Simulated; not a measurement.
{"formula": "Y2O2(O2)", "space_group": "C2/m", "property": "point defect", "of": {"defect": "N on O's site", "site": ["O", "4i", 0.4104, 0, 0.559]}, "method": {"name": "HSE06 supercell at one k-point, with the atoms held where r²SCAN left them after a search in PBEsol, and corrected for its size", "program": "VASP 6.6.1, with our DFT code for the band gap and the permittivities, and pydefect 0.10.1 for the correction", "known_error": "Only two deep acceptors' levels were checked, which were 0.06 and 0.13 eV deeper than measured."}, "notes": ["Charges from +1 to −1 were calculated, in a supercell of 66 atoms whose images lie 9.6 Å apart. There, at one mean-value k-point, away from Γ, VASP relaxed nine defect structures with PBEsol, and then, with r²SCAN, the best at each charge that the defect held. A relaxation stops, often at its first step in the second functional, once it is predicted to gain under 4 meV more in the first or 8 meV in the second, and that gain is counted. One that runs out of steps may have up to 50 meV left. The size correction (after Kumagai and Oba) uses a static permittivity of 10.9 to 12.3 by axis. Of two sites it is on the one that is lowest at a charge of −1, by 1.78 eV in PBEsol. Its other charges were started only there, and on another site its levels may differ.", "Each charge's spin was chosen in PBEsol, at a k-point that splits degenerate levels, so a higher one may be the true one. Only the nearest neighbours are listed, so longer bonds may be left out.", "The remaining notes are on the crystal's structure and ground state.", "The gap in r²SCAN is typically 20 to 30% too narrow, by our tests."], "caution": "Some of these results are doubtful; see the notes after them.", "structure": {"cell": {"a": 6.697, "b": 3.751, "c": 6.188, "beta": 96.79}, "sites": [["Y", "4i", 0.1875, 0, 0.2294], ["O", "4i", 0.1477, 0, 0.8546], ["O", "4i", 0.4104, 0, 0.559]], "relaxed_in": "r²SCAN", "starting_structure": "a calculated one from the Open Quantum Materials Database"}, "values": {"host_band_gap_eV": 5.74, "stable_charges": [1, 0, -1], "transition_levels": [{"charges": "+1/0", "above_valence_band_eV": 2.13, "below_conduction_band_eV": 3.61}, {"charges": "0/-1", "above_valence_band_eV": 2.71, "below_conduction_band_eV": 3.03}]}, "ground_state": {"method": "r²SCAN", "program": "our DFT code", "energy_above_hull_meV_per_atom": 1, "magnetic_order": "none"}, "notes_on_the_results": {"notes": ["VASP then ran HSE06 on three of the defect's structures and on the perfect cell, with the atoms held. Those are the states that were stable in r²SCAN or might become so, and the hybrid hasn't tested any other charge. The valence-band top is the perfect cell's highest level, moved by r²SCAN's step from its k-point to the true top, and the gap of 5.7 eV is HSE06's by our DFT code.", "As the Fermi level rises through the gap, the defect's charge goes from +1 to 0, then −1. (+1/0) lies 2.13 eV above the valence-band top and 3.61 eV below the conduction-band bottom. (0/−1) lies 2.71 eV above the valence-band top and 3.03 eV below the conduction-band bottom.", "Counting from the valence-band top, the study from r²SCAN's energies, in the same gap, has (+1/0) at 2.13 eV; (0/−1) at 2.67 eV.", "At a charge of −1, it has 1 O at 1.51 Å, where O had 1 O at 1.48 Å. At a charge of 0, with one unpaired electron and 58% of the atoms' spin on one N, it has 1 O at 1.37 Å, where O had 1 O at 1.48 Å. At a charge of +1, with two unpaired electrons and 87% of the atoms' spin on one N and one O, it has 1 O at 1.27 Å, where O had 1 O at 1.48 Å.", "At a charge of +1, HSE06 leaves a force of 1.3 eV/Å, net of any in the perfect cell, on an atom, so that state might gain up to some tenths of an eV by relaxing.", "HSE06 often makes so wide a gap too narrow, by a few tenths of an eV or, in the widest, by over 2 eV, so levels may lie further from one edge or both than is given, and one just inside the true gap may be missed."]}, "run_times": {"this_property": ["Our DFT code, r²SCAN single point (6 atoms, 120 k-points): 5 s on 4 vCPUs (AMD EPYC).", "Our DFT code, HSE06 single point with band energies (6 atoms, 75 k-points, bands at 10 k-points): 27 s on 16 vCPUs (AMD EPYC).", "Our DFT code, r²SCAN single point with band energies (6 atoms, 240 k-points, bands at 4 k-points): 6 s on 4 vCPUs (AMD EPYC).", "Our DFT code, r²SCAN DFPT Γ-point phonons, permittivity and Born charges with their ground state (6 atoms, 120 k-points, further k-points of its own for the field's response): 9 s on 16 vCPUs (AMD EPYC).", "pydefect, finite-size charge corrections, 10 runs: 2 to 3 s each on 4 vCPUs, summing to 25 s.", "Its runs, timed or not, include those on the perfect crystal, and the semilocal search for the defect's structures."]}}